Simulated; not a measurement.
{"material": "amorphous Ta₅₉Al₄₁ oxide", "nominal_atomic_percent": {"Al": 13.27, "O": 67.64, "Ta": 19.09}, "how_its_cells_were_made": "The learned potential PET-MAD-S 1.6 cooled 6 melts of about 99 atoms (starting temperature 3800 to 4400 K) at 85 to 97 K/ps, with its pressure corrected to DFT's, to 45% of their starting temperature, and then to 300 K in a few ps. VASP, in r²SCAN+rVV10 without spin, then relaxed each glass's atoms and volume at 0 K. Springs kept the hot anions from pairing. So fast a quench leaves more disorder than a real glass has, and the composition may really crystallise or unmix.", "cell": "Number 6 of 6. One cell's values scatter about the glass's.", "atoms_in_the_cell": {"Al": 14, "O": 66, "Ta": 18}, "structure": {"method": "A learned potential's quench, last relaxed in r²SCAN+rVV10 by our DFT code.", "cubic_cell_side_angstrom": 10.609, "positions_angstrom": {"Al": [[3.68, 2.3, 3.76], [4.67, 5.09, 8.04], [7.78, 4.22, 9.76], [8.73, 1.99, 8.01], [1.18, 7.61, 4.56], [0.39, 2.88, 3.46], [7.19, 4.6, 6.93], [5.67, 2.52, 8.57], [7.68, 9.49, 7.25], [1.72, 9.53, 6.53], [1.39, 10.43, 3.54], [3.76, 2.61, 0.66], [3.87, 8.73, 4.41], [5.85, 4.47, 2.05]], "O": [[4.64, 2.92, 2.17], [2.43, 6.72, 0.9], [3.97, 4.03, 5.01], [4.61, 5.96, 9.58], [8.09, 8.69, 8.71], [5.11, 9.15, 3.27], [6.37, 4.32, 8.53], [2.12, 3.35, 3.2], [10.14, 7.03, 4.34], [7.39, 2.18, 9.25], [7.05, 3.05, 6.08], [7.59, 8.38, 0.78], [0.63, 10.02, 10.16], [1.13, 3.91, 5.8], [1.86, 2.35, 7.93], [7.37, 2.17, 2.43], [0.56, 9.62, 4.97], [5.64, 5.54, 6.55], [2.93, 1.79, 5.42], [4.29, 3.36, 7.75], [10.17, 7.73, 0.93], [8.75, 8.91, 5.94], [1.55, 7.76, 6.4], [8.44, 0.68, 0.62], [4.3, 5.41, 2.71], [2.93, 5.43, 7.4], [2.58, 10.18, 8.08], [0.52, 4.96, 1.66], [3.27, 0.94, 0.6], [8.27, 0.5, 7.11], [3.46, 9.64, 5.88], [6.5, 6.16, 1.77], [6.83, 3.82, 0.67], [4.71, 8.79, 9.05], [10.6, 7.56, 9.11], [10.45, 2.41, 1.84], [5.12, 2.35, 10.21], [2.66, 3.96, 0.59], [8.14, 8.46, 3.29], [2.38, 7.65, 9.14], [1.84, 6.14, 3.78], [0.38, 10.35, 2.07], [8.11, 5.98, 9.78], [4.02, 7.08, 4.95], [9.4, 3.69, 10.32], [1.0, 5.06, 9.32], [6.05, 9.13, 6.7], [2.79, 9.11, 0.64], [8.27, 0.89, 4.53], [1.14, 1.97, 10.42], [10.54, 5.78, 6.91], [8.27, 5.6, 5.85], [3.06, 0.55, 3.12], [0.36, 10.54, 7.17], [6.39, 4.23, 3.77], [5.29, 0.91, 7.88], [9.86, 2.19, 6.48], [8.73, 3.89, 7.77], [0.42, 1.29, 4.27], [5.3, 1.59, 4.34], [9.65, 3.76, 4.24], [5.74, 0.28, 1.18], [2.28, 8.75, 3.6], [9.92, 1.26, 9.08], [6.55, 6.89, 4.23], [5.03, 8.33, 1.05]], "Ta": [[9.86, 4.17, 6.06], [6.83, 1.77, 0.69], [1.34, 6.38, 7.93], [1.11, 8.19, 0.04], [3.99, 7.51, 10.3], [4.01, 10.21, 1.64], [0.58, 3.88, 0.12], [8.72, 7.64, 10.09], [9.74, 0.42, 5.58], [5.06, 5.6, 4.68], [4.57, 9.9, 7.53], [6.93, 2.34, 4.3], [2.37, 5.22, 2.31], [2.79, 3.26, 6.46], [8.44, 7.4, 4.83], [1.16, 0.83, 8.73], [10.3, 0.87, 0.77], [6.55, 7.9, 2.33]]}}, "density": {"method": "The volume that VASP's r²SCAN+rVV10 gave after the learned potential's quench.", "known_error": "It was 4% from the measured density (root mean square) in 45 oxide glasses and dense films.", "g_per_cm3": 6.52}, "thermal_conductivity": {"method": "Calculated by the harmonic theory of Allen and Feldman, in r²SCAN+rVV10 without spin, by our plane-wave PAW DFT code. That relaxed the cell's atoms again at its volume, to 0.003 eV/Å, and found its force constants by perturbation theory, at 500 eV and Γ. They were interpolated to 4×4×4 wavevectors, with the long-ranged forces of the Born charges. A mode's diffusivity sums its couplings to the others by the heat flux, and we gave that sum's delta function a Gaussian's standard deviation of 1.3 meV, which is four spacings of the lower half of the modes. The modes have Bose–Einstein statistics, and the structure is frozen at every temperature. Anharmonicity, the long free paths of sound waves, any electrons' heat and a film's interfaces are left out.", "known_error": "It usually reads low, and it failed its check on films. For about 55 bulk oxide glasses at room temperature, it gave a median 0.8 of the measured value, and 0.65 to 1.1 for eight in ten. About a quarter of those were measured as diffusivities, which we multiplied by our own heat capacities. For 19 oxide and nitride films the median was 0.8 too, but that range was 0.5 to 1.6, and it predicted the changes between one laboratory's films no better than assuming none. In–Zn and In–Ga–Zn oxides read 0.45 to 0.75, and no oxide of Hf or Zr could be checked. Other temperatures are nearly unchecked, and the cold values can be much lower still, as Si₃N₄'s was at 100 K.", "at_300_k_w_per_m_k": 0.809, "along_x_y_and_z_at_300_k_w_per_m_k": [0.864, 0.796, 0.767], "by_temperature_w_per_m_k": {"100 K": 0.365, "150 K": 0.526, "200 K": 0.649, "250 K": 0.74, "300 K": 0.809, "400 K": 0.9, "500 K": 0.954, "600 K": 0.987}}, "dielectric_response": {"method": "Perturbation theory in r²SCAN+rVV10 by our DFT code, on a shifted 2×2×2 mesh, with the ions' part from the harmonic modes at Γ. One soft mode can dominate that part in a cell.", "known_error": "These weren't themselves checked against measurements. In 356 oxide cells both constants were a median 2% above those of a method in VASP, whose static constant erred by about 25% against measured oxides. That one was 1.6 to 1.8 times too high for five of nine films with much La or Zr, and only 0.4 to 0.6 of the four highest measured constants, those of Nb₂O₅, SrTa₂O₆, LaLuO₃ and a bismuth borate.", "electronic_dielectric_constant": 3.86, "static_dielectric_constant": 14.9, "mean_born_charges_e": {"Al": 3.21, "O": -2.25, "Ta": 5.74}}, "run_times": ["r²SCAN+rVV10 relaxation, perturbation theory with a field and Allen–Feldman sums in our DFT code (98 atoms): 429 s on 16 vCPUs (AMD EPYC)."]}